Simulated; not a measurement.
{"formula": "LiIn", "space_group": "Fd-3m", "property": "the elastic constants, and the bulk, shear and Young's moduli", "method": {"name": "small strains, starting from the crystal as relaxed in vdW-DF2", "program": "VASP 6.6.1", "run_in": "vdW-DF2", "as_run": ["VASP strained the relaxed crystal, in vdW-DF2."], "by_quantity": ["elastic constant C₁₁, elastic constant C₁₂, elastic constant C₁₃, elastic constant C₃₃, elastic constant C₄₄, elastic constant C₆₆: vdW-DF2; from a calculation that gave no moduli"], "in_general": "The cell is strained slightly along each independent direction, its atoms are relaxed, and the elastic constants are read from the stresses, in the ground state's own method and magnetic order. The moduli are Hill's means for a dense polycrystal at 0 K. They say how a perfect crystal gives at first, and nothing of when it yields or breaks. Our DFT code, VASP or ABINIT gives the forces and stresses, and our own scripts fit the constants to them. Outside our DFT code they also relax the atoms, and they correct VASP's stress for its cutoff."}, "notes": ["VASP strained the relaxed crystal, in vdW-DF2."], "structure": {"origin_choice": 2, "cell": {"a": 7.136}, "sites": [["Li", "8a", 0.125, 0.125, 0.125], ["In", "8b", 0.375, 0.375, 0.375]], "relaxed_in": "vdW-DF2", "starting_structure": "a measured one from the Crystallography Open Database"}, "values": {"bulk_modulus_in_GPa": null, "shear_modulus_in_GPa": null, "Young's_modulus_in_GPa": null}, "notes_on_the_results": {"notes": ["Elastic constants in GPa (atoms relaxed under strains of about 2%): C₁₁ = 16.4, C₁₂ = 26.5, C₄₄ = 7.9.", "The crystal is mechanically unstable, and has no moduli: a strain in the proportions ε₁ = ε₂ = −0.5, ε₃ = 1 lowers its energy."], "on_the_method": {"caveats": ["The crystal is mechanically unstable, and has no moduli: a strain in the proportions ε₁ = ε₂ = −0.5, ε₃ = 1 lowers its energy."]}}, "run_times": {"this_calculation": ["The learned potential PET-OMat, finite-difference Hessian to precondition DFT's relaxation, 2 runs (4 atoms): 9 s each on 4 vCPUs (AMD EPYC).", "VASP, vdW-DF2 relaxation in a fixed cell for the elastic constants, 2 runs (4 atoms, 15×15×15 k-mesh, 3 steps): 5.5 to 6.3 min each on 16 vCPUs.", "Together these used 3.2 vCPU-hours."]}}